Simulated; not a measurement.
{"formula": "Fr2SrF4", "space_group": "I4/mmm", "property": "electric field gradients and quadrupole couplings", "method": {"name": "r²SCAN", "program": "dft", "known_error": "In our tests on 74 crystals, 83 quadrupole couplings of various elements lay typically 10% from the measured ones, and within 25% four times in five, though small ones can be far off."}, "notes": ["The gradients are for atoms at rest. Vzz is the tensor's principal value of largest size. A coupling is the size of eQVzz/h, for the isotope's tabulated quadrupole moment Q (Stone, IAEA, INDC(NDS)-0833, 2021). A site's number counts its element's sites in the structure's order.", "We haven't compared a gradient at Fr with measurement, so the known error doesn't cover it.", "The values leave out spin–orbit coupling.", "The remaining notes are on the crystal's structure and ground state.", "Nearly all the compounds of Fr from which the hull is built are copies of like elements' compounds, so a missing competing phase is likelier than usual.", "The gap of a halide in r²SCAN is typically 25 to 35% too narrow, by our tests.", "With spin–orbit coupling a gap in r²SCAN is usually too narrow, so it needn't be nearer the real one than the gap without."], "values": {"sites": {"Fr": {"Vzz_1e21_V_per_m2": -10.5, "asymmetry": 0.0}, "Sr": {"Vzz_1e21_V_per_m2": -0.095, "asymmetry": 0.0, "Vzz_axis": "along c (towards a neighbouring F)", "isotope": "87Sr", "quadrupole_coupling_size_MHz": 0.699, "highest_NQR_line_MHz": 0.117}, "F1": {"Vzz_1e21_V_per_m2": -0.53, "asymmetry": 0.36}, "F2": {"Vzz_1e21_V_per_m2": -0.84, "asymmetry": 0.0}}}, "structure": {"cell": {"a": 4.756, "c": 15.302}, "sites": [["Fr", "4e", 0, 0, 0.3509], ["Sr", "2a", 0, 0, 0], ["F", "4c", 0, 0.5, 0], ["F", "4e", 0, 0, 0.1572]], "relaxed_in": "r²SCAN", "starting_structure": "a guess, made by putting other elements into another crystal's structure, with its cell estimated from like compounds, by learned potentials and a fit to DFT's volumes"}, "ground_state": {"method": "r²SCAN", "program": "dft", "energy_above_hull_meV_per_atom": 7, "magnetic_order": "none"}, "run_times": {"this_property": ["r²SCAN single point with electric field gradients (7 atoms, 243 k-points): 12 s on 4 vCPUs (Intel Xeon)."]}}